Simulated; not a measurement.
{"material": "LaScO₃/PbHfO₃ on BiLuO₃(001)", "family": "junctions of perovskite oxides", "design": {"substrate": "BiLuO3", "face": "001", "first": "LaScO3", "second": "PbHfO3"}, "junction": "LaScO₃/PbHfO₃ on BiLuO₃(001)", "structure": "perovskite", "substrate": "BiLuO₃", "face": "(001)", "method": {"program": "dft", "version": "0.2.0 for most permittivities and relaxations of superlattices", "settings": "PAW at 520 eV. Each layer is relaxed in r²SCAN as a strained bulk crystal. Its band edges are those of a dielectric-dependent hybrid, which is PBE0 with its share of exact exchange set once to the inverse of the layer's electronic permittivity in r²SCAN. r²SCAN adds the shifts from a finer k-mesh and from spin–orbit coupling. The potentials at the atoms of an r²SCAN superlattice line up the two layers, whose middles are held while the interfaces relax, and the barriers are the mean of its two interfaces'."}, "check_against_measurements": {"summary": "The barrier for holes was compared with five measured junctions (Schafranek et al., 2011; Treske et al., 2015; Baniecki et al., 2017; Kim et al., 2019; Hoffmann et al., 2026), which are too few for a verdict. Two of the five are photoemission values that their authors think 0.3 and 0.4 eV too small, and two more junctions were left out since laboratories disagree. Its mean error was 0.58 eV in a value, more than the measured values' mean size of 0.34 eV, and 0.43 eV in a change between two junctions, which beats predicting no change (0.73 eV) only through one of the five. Two barriers calculated as 1.1 eV were measured as 0.16 and 0.30 eV, and one calculated as −0.54 eV as 0.15 eV. HSE06, which hadn't been chosen beforehand, did better on the same five, with 0.37 eV in a value and 0.16 eV in a change. The barrier for electrons did worse than predicting no change, with a mean error of 1.2 eV on six junctions, whose values were derived from valence offsets and gaps, or from tunnelling fits that their authors call underestimates (Kim et al., 2017 and 2019; Cho et al., 2021). Alloys and the gaps are unchecked.", "properties": {"barrier for holes": {"bar": "missed, with too few cases, an error in a change of 0.43 eV, against a bar of 0.35 and 0.73 for predicting no change, and an error in a value of 0.58 eV, against a bar of 0.17", "least_change_taken_as_resolved": "0.75 eV"}}, "failed": {"barrier for electrons": "an error in a change of 0.83 eV, against a bar of 0.13 and 0.27 for predicting no change"}}, "warnings": "An alloy is one small ordered cell, the interfaces are undoped, and the atoms don't vibrate. Whether a layer could be grown, or would relax its strain, separate or take another structure, is untested. Each bulk layer keeps a centre of inversion, so a ferroelectric is calculated unpolarised. The superlattice's free planes can polarise. In five junctions with a titanate, barring their moves in the plane changed the r²SCAN line-up by up to 0.05 eV. Relaxed in the DFT code's r²SCAN, eleven alloys' lattice constants lay from 0.1% below to 0.8% above the interpolated ones, so an alloy's strains can be out by that much. Two B cations in equal amounts are in rock-salt order, whose gap may be far from a random alloy's. The layers share an AO plane at one interface and a BO₂ plane at the other, and the barriers are the mean of the two. Those planes leave no charge even where the cations' valences differ, so any electron gas is left out.", "definitions": "The barrier for electrons is the second layer's conduction edge less the first's, and that for holes is the first's valence edge less the second's. Of the four methods, the last is the result, and the only one that the check against measurements speaks of. The substrate only sets the lattice in the plane. Strain is positive under tension, against a lattice that in an alloy is interpolated linearly between calculated ones.", "barriers_from_the_first_layer_into_the_second_eV": {"r²SCAN": {"electrons": -1.273, "holes": -0.301}, "HSE06": {"electrons": -1.789, "holes": -0.548}, "dielectric-dependent hybrid": {"electrons": -1.857, "holes": -0.721}, "that hybrid with spin–orbit coupling": {"electrons": -2.205, "holes": -0.702}}, "calculated_alignment": "straddling (type I)", "layers": [{"material": "LaScO₃", "is_an_ordered_model_of_an_alloy": false, "strains_along_the_cell_vectors_in_the_plane_percent": [2.63, 2.63], "principal_strains_in_the_plane_percent": [2.63, 2.63], "strain_along_the_growth_percent": -2.06, "mean_bonds_A": {"Sc–O": 2.131}, "mean_B_O_B_angles_degrees": {"in the plane": 149.8, "across the plane": 144.5}, "electronic_permittivity_r2scan": 4.63, "share_of_exact_exchange": 0.216, "orbitals_of_the_edges_r2scan": {"valence": {"O 2p": 0.976, "La 5p": 0.006, "La 5d": 0.008}, "conduction": {"O 2p": 0.02, "Sc 3d": 0.63, "La 5d": 0.094, "La 4f": 0.256}}, "gap_eV": {"r²SCAN": 4.249, "HSE06": 5.578, "dielectric-dependent hybrid": 5.976, "that hybrid with spin–orbit coupling": 5.973}, "structure_before_relaxing_A": {"symbols": ["O", "O", "O", "O", "O", "O", "O", "O", "O", "O", "O", "O", "Sc", "Sc", "Sc", "Sc", "La", "La", "La", "La"], "cell": [[5.884, 0.0, 0.0], [0.0, 5.884, 0.0], [0.0, 0.0, 7.981522]], "positions": [[1.3239, 1.6181, -0.199555], [4.2659, 1.3239, 0.199555], [1.6181, 4.5601, -0.199555], [4.5601, 4.2659, 0.199555], [0.294175, 0.0, 1.995381], [2.647825, 2.942, 1.995381], [1.3239, 1.6181, 4.190316], [4.2659, 1.3239, 3.791206], [1.6181, 4.5601, 4.190316], [4.5601, 4.2659, 3.791206], [-0.294175, 0.0, 5.986142], [3.236175, 2.942, 5.986142], [0.0, 0.0, 0.0], [2.942, 2.942, 0.0], [0.0, 0.0, 3.990761], [2.942, 2.942, 3.990761], [2.942, 0.0, 1.995381], [0.0, 2.942, 1.995381], [2.942, 0.0, 5.986142], [0.0, 2.942, 5.986142]]}, "structure_after_relaxing_A": {"symbols": ["O", "O", "O", "O", "O", "O", "O", "O", "O", "O", "O", "O", "Sc", "Sc", "Sc", "Sc", "La", "La", "La", "La"], "cell": [[5.884, 0.0, 0.0], [0.0, 5.884, 0.0], [0.0, 0.0, 7.940354]], "positions": [[1.206795, 1.749108, 7.529471], [4.148795, 1.192892, 0.410882], [1.735205, 4.691108, 7.529471], [4.677205, 4.134892, 0.410882], [0.598884, 0.21319, 1.985088], [2.343116, 3.15519, 1.985088], [1.206795, 1.749108, 4.381059], [4.148795, 1.192892, 3.559295], [1.735205, 4.691108, 4.381059], [4.677205, 4.134892, 3.559295], [5.285116, -0.21319, 5.955265], [3.540884, 2.72881, 5.955265], [-0.0, -0.0, -0.0], [2.942, 2.942, -0.0], [0.0, -0.0, 3.970177], [2.942, 2.942, 3.970177], [2.983508, -0.254975, 1.985088], [-0.041508, 2.687025, 1.985088], [2.900492, 0.254975, 5.955265], [0.041508, 3.196975, 5.955265]]}}, {"material": "PbHfO₃", "is_an_ordered_model_of_an_alloy": false, "strains_along_the_cell_vectors_in_the_plane_percent": [1.2, 1.2], "principal_strains_in_the_plane_percent": [1.2, 1.2], "strain_along_the_growth_percent": -1.12, "mean_bonds_A": {"Hf–O": 2.096}, "mean_B_O_B_angles_degrees": {"in the plane": 161.4, "across the plane": 157.5}, "electronic_permittivity_r2scan": 5.75, "share_of_exact_exchange": 0.174, "orbitals_of_the_edges_r2scan": {"valence": {"O 2p": 0.772, "Pb 6s": 0.216, "Pb 6p": 0.007}, "conduction": {"O 2s": 0.143, "O 2p": 0.037, "Hf 5s": 0.01, "Hf 5d": 0.043, "Pb 6p": 0.763}}, "gap_eV": {"r²SCAN": 2.675, "HSE06": 3.241, "dielectric-dependent hybrid": 3.397, "that hybrid with spin–orbit coupling": 3.066}, "structure_before_relaxing_A": {"symbols": ["O", "O", "O", "O", "O", "O", "O", "O", "O", "O", "O", "O", "Hf", "Hf", "Hf", "Hf", "Pb", "Pb", "Pb", "Pb"], "cell": [[5.884, 0.0, 0.0], [0.0, 5.884, 0.0], [0.0, 0.0, 8.163171]], "positions": [[1.3239, 1.6181, -0.204085], [4.2659, 1.3239, 0.204085], [1.6181, 4.5601, -0.204085], [4.5601, 4.2659, 0.204085], [0.294191, 0.0, 2.040793], [2.647809, 2.942, 2.040793], [1.3239, 1.6181, 4.285671], [4.2659, 1.3239, 3.8775], [1.6181, 4.5601, 4.285671], [4.5601, 4.2659, 3.8775], [-0.294191, 0.0, 6.122378], [3.236191, 2.942, 6.122378], [0.0, 0.0, 0.0], [2.942, 2.942, 0.0], [0.0, 0.0, 4.081585], [2.942, 2.942, 4.081585], [2.942, 0.0, 2.040793], [0.0, 2.942, 2.040793], [2.942, 0.0, 6.122378], [0.0, 2.942, 6.122378]]}, "structure_after_relaxing_A": {"symbols": ["O", "O", "O", "O", "O", "O", "O", "O", "O", "O", "O", "O", "Hf", "Hf", "Hf", "Hf", "Pb", "Pb", "Pb", "Pb"], "cell": [[5.884, 0.0, 0.0], [0.0, 5.884, 0.0], [0.0, 0.0, 8.130289]], "positions": [[1.410016, 1.53106, 7.800543], [4.352016, 1.41094, 0.329746], [1.531984, 4.47306, 7.800543], [4.473984, 4.35294, 0.329746], [0.405181, 0.000991, 2.032572], [2.536819, 2.942991, 2.032572], [1.410016, 1.53106, 4.394891], [4.352016, 1.41094, 3.735398], [1.531984, 4.47306, 4.394891], [4.473984, 4.35294, 3.735398], [5.478819, -0.000991, 6.097717], [3.347181, 2.941009, 6.097717], [0.0, -0.0, 0.0], [2.942, 2.942, 0.0], [-0.0, -0.0, 4.065145], [2.942, 2.942, 4.065145], [3.0396, 0.004275, 2.032572], [-0.0976, 2.946275, 2.032572], [2.8444, -0.004275, 6.097717], [0.0976, 2.937725, 6.097717]]}}], "superlattice": {"thicknesses_A": {"LaScO₃": 21.8, "PbHfO₃": 26.4}, "atoms_held": [1, 3, 6, 8, 11, 14, 17, 20, 23, 26, 29, 31, 34, 36, 39, 42, 45, 48, 51, 53, 56, 59, 63, 66, 70, 73, 76, 79, 82, 85, 89, 92, 95, 98, 102, 105, 108, 111, 115, 118], "structure_before_relaxing_A": {"symbols": ["O", "O", "O", "O", "O", "O", "O", "O", "O", "O", "O", "O", "O", "O", "O", "O", "O", "O", "O", "O", "O", "O", "O", "O", "O", "O", "O", "O", "O", "O", "O", "O", "O", "Sc", "Sc", "Sc", "Sc", "Sc", "Sc", "Sc", "Sc", "Sc", "Sc", "Sc", "La", "La", "La", "La", "La", "La", "La", "La", "La", "La", "La", "O", "O", "O", "O", "O", "O", "O", "O", "O", "O", "O", "O", "O", "O", "O", "O", "O", "O", "O", "O", "O", "O", "O", "O", "O", "O", "O", "O", "O", "O", "O", "O", "O", "O", "O", "O", "O", "O", "O", "Hf", "Hf", "Hf", "Hf", "Hf", "Hf", "Hf", "Hf", "Hf", "Hf", "Hf", "Hf", "Hf", "Pb", "Pb", "Pb", "Pb", "Pb", "Pb", "Pb", "Pb", "Pb", "Pb", "Pb", "Pb", "Pb"], "cell": [[5.884, 0.0, 0.0], [0.0, 5.884, 0.0], [0.0, 0.0, 48.259413]], "positions": [[1.206795, 1.749108, 47.84853], [1.206795, 1.749108, 7.529471], [1.206795, 1.749108, 15.469825], [4.148795, 1.192892, 8.351236], [4.148795, 1.192892, 16.29159], [1.735205, 4.691108, 47.84853], [1.735205, 4.691108, 7.529471], [1.735205, 4.691108, 15.469825], [4.677205, 4.134892, 8.351236], [4.677205, 4.134892, 16.29159], [0.598884, 0.21319, 1.985088], [0.598884, 0.21319, 9.925442], [0.598884, 0.21319, 17.865796], [2.343116, 3.15519, 1.985088], [2.343116, 3.15519, 9.925442], [2.343116, 3.15519, 17.865796], [1.206795, 1.749108, 4.381059], [1.206795, 1.749108, 12.321413], [1.206795, 1.749108, 20.261767], [4.148795, 1.192892, 3.559295], [4.148795, 1.192892, 11.499649], [4.148795, 1.192892, 19.440003], [1.735205, 4.691108, 4.381059], [1.735205, 4.691108, 12.321413], [1.735205, 4.691108, 20.261767], [4.677205, 4.134892, 3.559295], [4.677205, 4.134892, 11.499649], [4.677205, 4.134892, 19.440003], [5.285116, 5.67081, 5.955265], [5.285116, 5.67081, 13.895619], [3.540884, 2.72881, 5.955265], [3.540884, 2.72881, 13.895619], [3.540884, 2.72881, 21.835973], [0.0, 0.0, 0.0], [0.0, 0.0, 7.940354], [0.0, 0.0, 15.880708], [2.942, 2.942, 7.940354], [2.942, 2.942, 15.880708], [0.0, 0.0, 3.970177], [0.0, 0.0, 11.910531], [0.0, 0.0, 19.850885], [2.942, 2.942, 3.970177], [2.942, 2.942, 11.910531], [2.942, 2.942, 19.850885], [2.983508, 5.629025, 1.985088], [2.983508, 5.629025, 9.925442], [2.983508, 5.629025, 17.865796], [5.842492, 2.687025, 1.985088], [5.842492, 2.687025, 9.925442], [5.842492, 2.687025, 17.865796], [2.900492, 0.254975, 5.955265], [2.900492, 0.254975, 13.895619], [0.041508, 3.196975, 5.955265], [0.041508, 3.196975, 13.895619], [0.041508, 3.196975, 21.835973], [1.410016, 1.53106, 23.5388], [1.410016, 1.53106, 31.669089], [1.410016, 1.53106, 39.799378], [4.352016, 1.41094, 24.198292], [4.352016, 1.41094, 32.328581], [4.352016, 1.41094, 40.45887], [4.352016, 1.41094, 0.329746], [1.531984, 4.47306, 23.5388], [1.531984, 4.47306, 31.669089], [1.531984, 4.47306, 39.799378], [4.473984, 4.35294, 24.198292], [4.473984, 4.35294, 32.328581], [4.473984, 4.35294, 40.45887], [4.473984, 4.35294, 0.329746], [0.405181, 0.000991, 25.901118], [0.405181, 0.000991, 34.031407], [0.405181, 0.000991, 42.161696], [2.536819, 2.942991, 25.901118], [2.536819, 2.942991, 34.031407], [2.536819, 2.942991, 42.161696], [1.410016, 1.53106, 28.263437], [1.410016, 1.53106, 36.393726], [1.410016, 1.53106, 44.524015], [4.352016, 1.41094, 27.603944], [4.352016, 1.41094, 35.734233], [4.352016, 1.41094, 43.864522], [1.531984, 4.47306, 28.263437], [1.531984, 4.47306, 36.393726], [1.531984, 4.47306, 44.524015], [4.473984, 4.35294, 27.603944], [4.473984, 4.35294, 35.734233], [4.473984, 4.35294, 43.864522], [5.478819, 5.883009, 21.835974], [5.478819, 5.883009, 29.966263], [5.478819, 5.883009, 38.096552], [5.478819, 5.883009, 46.226841], [3.347181, 2.941009, 29.966263], [3.347181, 2.941009, 38.096552], [3.347181, 2.941009, 46.226841], [0.0, 0.0, 23.868546], [0.0, 0.0, 31.998835], [0.0, 0.0, 40.129124], [2.942, 2.942, 23.868546], [2.942, 2.942, 31.998835], [2.942, 2.942, 40.129124], [2.942, 2.942, -0.0], [0.0, 0.0, 27.933691], [0.0, 0.0, 36.06398], [0.0, 0.0, 44.194269], [2.942, 2.942, 27.933691], [2.942, 2.942, 36.06398], [2.942, 2.942, 44.194269], [3.0396, 0.004275, 25.901118], [3.0396, 0.004275, 34.031407], [3.0396, 0.004275, 42.161696], [5.7864, 2.946275, 25.901118], [5.7864, 2.946275, 34.031407], [5.7864, 2.946275, 42.161696], [2.8444, 5.879725, 21.835974], [2.8444, 5.879725, 29.966263], [2.8444, 5.879725, 38.096552], [2.8444, 5.879725, 46.226841], [0.0976, 2.937725, 29.966263], [0.0976, 2.937725, 38.096552], [0.0976, 2.937725, 46.226841]]}, "structure_after_relaxing_A": {"symbols": ["O", "O", "O", "O", "O", "O", "O", "O", "O", "O", "O", "O", "O", "O", "O", "O", "O", "O", "O", "O", "O", "O", "O", "O", "O", "O", "O", "O", "O", "O", "O", "O", "O", "Sc", "Sc", "Sc", "Sc", "Sc", "Sc", "Sc", "Sc", "Sc", "Sc", "Sc", "La", "La", "La", "La", "La", "La", "La", "La", "La", "La", "La", "O", "O", "O", "O", "O", "O", "O", "O", "O", "O", "O", "O", "O", "O", "O", "O", "O", "O", "O", "O", "O", "O", "O", "O", "O", "O", "O", "O", "O", "O", "O", "O", "O", "O", "O", "O", "O", "O", "O", "Hf", "Hf", "Hf", "Hf", "Hf", "Hf", "Hf", "Hf", "Hf", "Hf", "Hf", "Hf", "Hf", "Pb", "Pb", "Pb", "Pb", "Pb", "Pb", "Pb", "Pb", "Pb", "Pb", "Pb", "Pb", "Pb"], "cell": [[5.884, 0.0, 0.0], [0.0, 5.884, 0.0], [0.0, 0.0, 48.259413]], "positions": [[1.242581, 1.763315, 48.087028], [1.206795, 1.749108, 7.529471], [1.201605, 1.750705, 15.461584], [4.148795, 1.192892, 8.351236], [4.138032, 1.183215, 16.283521], [1.76398, 4.697158, 48.087929], [1.735205, 4.691108, 7.529471], [1.732831, 4.689393, 15.4759], [4.677205, 4.134892, 8.351236], [4.66654, 4.14115, 16.295688], [0.560452, 0.198088, 2.013153], [0.598884, 0.21319, 9.925442], [0.596353, 0.214367, 17.85876], [2.381624, 3.132236, 2.008946], [2.343116, 3.15519, 9.925442], [2.359366, 3.136231, 17.861441], [1.201608, 1.760881, 4.376599], [1.206795, 1.749108, 12.321413], [1.093401, 1.832148, 20.174183], [4.146134, 1.195809, 3.587592], [4.148795, 1.192892, 11.499649], [4.160175, 1.231635, 19.424013], [1.7504, 4.702914, 4.373269], [1.735205, 4.691108, 12.321413], [1.656568, 4.627184, 20.161059], [4.685563, 4.126568, 3.59804], [4.677205, 4.134892, 11.499649], [4.645076, 4.161367, 19.465182], [5.284766, 5.670803, 5.966511], [5.285116, 5.67081, 13.895619], [3.54249, 2.727855, 5.967975], [3.540884, 2.72881, 13.895619], [3.454216, 3.107311, 21.874656], [0.018749, -0.074738, 0.016268], [0.0, 0.0, 7.940354], [-0.004957, 0.006559, 15.880239], [2.942, 2.942, 7.940354], [2.941797, 2.931916, 15.878273], [-0.009314, -0.002691, 3.985127], [0.0, 0.0, 11.910531], [-0.010916, 0.02115, 19.831304], [2.956197, 2.949345, 3.999556], [2.942, 2.942, 11.910531], [2.905957, 2.861828, 19.839273], [2.959468, 5.650437, 2.006158], [2.983508, 5.629025, 9.925442], [2.981092, 5.599899, 17.864378], [5.850679, 2.675724, 2.009657], [5.842492, 2.687025, 9.925442], [5.840864, 2.705066, 17.877051], [2.903461, 0.255864, 5.965009], [2.900492, 0.254975, 13.895619], [0.040264, 3.197038, 5.963149], [0.041508, 3.196975, 13.895619], [0.009215, 3.191074, 21.765102], [1.300224, 1.648777, 23.50686], [1.410016, 1.53106, 31.669089], [1.467365, 1.499536, 39.802379], [4.340602, 1.433444, 24.127368], [4.352016, 1.41094, 32.328581], [4.480485, 1.561652, 40.406286], [4.230354, 1.350732, 0.472938], [1.496589, 4.469078, 23.502784], [1.531984, 4.47306, 31.669089], [1.47247, 4.441269, 39.801852], [4.470203, 4.359237, 24.21074], [4.473984, 4.35294, 32.328581], [4.340104, 4.50535, 40.403158], [4.557453, 4.246518, 0.488075], [0.39645, -0.158643, 25.896474], [0.405181, 0.000991, 34.031407], [0.33413, 0.174213, 42.162464], [2.561417, 3.130045, 25.897564], [2.536819, 2.942991, 34.031407], [2.608501, 3.115661, 42.159326], [1.433354, 1.517293, 28.224685], [1.410016, 1.53106, 36.393726], [1.399342, 1.578314, 44.440589], [4.379527, 1.446589, 27.66799], [4.352016, 1.41094, 35.734233], [4.452937, 1.541475, 43.924042], [1.504606, 4.454827, 28.266505], [1.531984, 4.47306, 36.393726], [1.554406, 4.525289, 44.442808], [4.432353, 4.401973, 27.590341], [4.473984, 4.35294, 35.734233], [4.369548, 4.480004, 43.930023], [5.470132, 5.665007, 21.876053], [5.495062, 5.760093, 29.961135], [5.478819, 5.883009, 38.096552], [5.587139, 6.090237, 46.235187], [3.338232, 3.086023, 29.960418], [3.347181, 2.941009, 38.096552], [3.241031, 3.113996, 46.241662], [-0.006862, 0.086614, 23.8643], [0.0, 0.0, 31.998835], [-0.016392, -0.027895, 40.112002], [2.920937, 2.895365, 23.858213], [2.942, 2.942, 31.998835], [2.955291, 2.91636, 40.108138], [2.941924, 2.89887, 0.007738], [-0.002718, 0.059565, 27.938029], [0.0, 0.0, 36.06398], [-0.006559, -0.07108, 44.204131], [2.94688, 2.889235, 27.937863], [2.942, 2.942, 36.06398], [2.943321, 2.884185, 44.183526], [3.021696, -0.239793, 25.906247], [3.0396, 0.004275, 34.031407], [2.9968, -0.291078, 42.177046], [5.807037, 3.16541, 25.892217], [5.7864, 2.946275, 34.031407], [5.820395, 2.636594, 42.178727], [2.896976, 5.721471, 21.775889], [2.860769, 5.742552, 29.948917], [2.8444, 5.879725, 38.096552], [2.860955, 5.605291, 46.204372], [0.098008, 3.064239, 29.963474], [0.0976, 2.937725, 38.096552], [0.064108, 2.592593, 46.206122]]}}, "run_times": ["r²SCAN relaxation of a strained layer in the DFT code, 4 runs (20 atoms): 37 to 86 s each on 16 vCPUs (AMD EPYC, Intel Xeon).", "r²SCAN bands and permittivity of a strained layer in the DFT code, 2 runs (20 atoms): 126 to 335 s each on 16 vCPUs (Intel Xeon).", "r²SCAN, HSE06, dielectric-dependent hybrid and spin–orbit levels of a strained layer in the DFT code, 2 runs (20 atoms): 173 to 341 s each on 16 vCPUs (AMD EPYC, Intel Xeon).", "r²SCAN relaxation of the superlattice (120 atoms): 836 s on 16 vCPUs (Intel Xeon)."]}